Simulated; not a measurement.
{"formula": "CdZnS2", "space_group": "Pna2_1", "property": "point defect", "of": {"defect": "Ni on Zn's site"}, "method": {"name": "HSE06 supercell at one k-point, with the atoms held where r²SCAN left them after a search in PBEsol, and corrected for its size", "program": "VASP 6.6.1, with our DFT code for the band gap and the permittivities, and pydefect 0.10.1 for the correction", "known_error": "Twelve levels of V to Ni in five semiconductors, none an oxide or halide, lay 0.2 eV too near the valence band on average and up to 0.75."}, "notes": ["Charges from +4 to −2 were calculated, in a supercell of 48 atoms whose images lie 9.5 Å apart. There, at one mean-value k-point, away from Γ, VASP relaxed 32 defect structures with PBEsol, and then, with r²SCAN, the best at each charge that the defect held. A relaxation stops, often at its first step in the second functional, once it is predicted to gain under 4 meV more in the first or 8 meV in the second, and that gain is counted. One that runs out of steps may have up to 50 meV left. The size correction (after Kumagai and Oba) uses a static permittivity of 8.6 to 9.2 by axis.", "VASP then ran HSE06 on four of the defect's structures and on the perfect cell, with the atoms held. Those are the states that were stable in r²SCAN or might become so, with any other spin that lay lowest in PBEsol but that neither of the two could hold, and the hybrid hasn't tested any other charge. The valence-band top is the perfect cell's highest level, moved by r²SCAN's step from its k-point to the true top, and the gap of 2.7 eV is HSE06's by our DFT code.", "Where Ni has a partly filled d or f shell, its levels are less sure, since its structures and spins come from semilocal functionals, and a hybrid too can misplace such a shell.", "An electron that might trap itself beside it wasn't sought. Only the nearest neighbours are listed, so longer bonds may be left out.", "The remaining notes are on the crystal's structure and ground state.", "The gap in r²SCAN is typically 20 to 30% too narrow, by our tests."], "caution": "Some of these results are doubtful; see the notes after them.", "values": {"host_band_gap_eV": 2.69, "stable_charges": [1, 0, -1], "transition_levels": [{"charges": "+1/0", "above_valence_band_eV": 0.02, "below_conduction_band_eV": 2.67}, {"charges": "0/-1", "above_valence_band_eV": 2.37, "below_conduction_band_eV": 0.32}]}, "structure": {"cell": {"a": 6.866, "b": 7.988, "c": 6.5}, "sites": [["Cd", "4a", 0.0876, 0.1235, 0], ["Zn", "4a", 0.0781, 0.6261, -0.0003], ["S", "4a", 0.0678, 0.6115, 0.6402], ["S", "4a", 0.097, 0.1386, 0.6083]], "relaxed_in": "r²SCAN", "starting_structure": "a calculated one from the Alexandria database"}, "ground_state": {"method": "r²SCAN", "program": "our DFT code", "energy_above_hull_meV_per_atom": 6, "magnetic_order": "none"}, "notes_on_the_results": {"notes": ["As the Fermi level rises through the gap, the defect's charge goes from +1 to 0, then −1. (+1/0) lies 0.02 eV above the valence-band top and 2.67 eV below the conduction-band bottom. (0/−1) lies 2.37 eV above the valence-band top and 0.32 eV below the conduction-band bottom.", "Counting from the valence-band top, the study from r²SCAN's energies, in the same gap, has (+1/0) at 0.56 eV; (0/−1) at 2.32 eV.", "At a charge of 0, with two unpaired electrons and 88% of the atoms' spin on one Ni, it has 4 S at 2.30 Å, where Zn had 4 S at 2.34 Å. At a charge of −1, with one unpaired electron and 96% of the atoms' spin on one Ni, it has 4 S at 2.28 Å, where Zn had 4 S at 2.34 Å. At a charge of +1, with three unpaired electrons and 66% of the atoms' spin on one Ni, it has 4 S at 2.25 Å, where Zn had 4 S at 2.34 Å.", "In HSE06 some of the charge is in a band at a charge of +4, so that state is left out.", "The level (+1/0) lies so near the valence-band top that the charge +1 may not be stable. HSE06 often makes so wide a gap too narrow, by a few tenths of an eV or, in the widest, by over 2 eV, so levels may lie further from one edge or both than is given, and one just inside the true gap may be missed."]}, "run_times": {"this_property": ["Our DFT code, r²SCAN single point (16 atoms, 36 k-points): 22 s on 4 vCPUs (AMD EPYC).", "Our DFT code, HSE06 single point (16 atoms, 36 k-points): 91 s on 16 vCPUs (AMD EPYC).", "Our DFT code, r²SCAN single point with band energies (16 atoms, 54 k-points, bands at 4 k-points): 28 s on 4 vCPUs (AMD EPYC).", "Our DFT code, r²SCAN DFPT Γ-point phonons, permittivity and Born charges with their ground state (16 atoms, 48 k-points, 150-point k-mesh for the density and further k-points of its own for the field's response): 2.8 min on 16 vCPUs (AMD EPYC).", "pydefect, finite-size charge corrections, 39 runs: 2 to 3 s each on 4 vCPUs (AMD EPYC), summing to 82 s.", "Its runs, timed or not, include those on the perfect crystal, and the semilocal search for the defect's structures."]}}